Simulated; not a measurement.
{"formula": "ScIn2", "space_group": "I4_1/amd", "property": "plasma frequency and Fermi velocity", "method": {"name": "r²SCAN", "program": "The DFT code and BoltzTraP2 26.3.1", "known_error": "In our tests on 28 metals, its plasma frequencies missed the measured ones by 13% in the median and were mostly too high, most of all in the magnets Fe and FeSn, at 1.7 and 2.6 times the measured."}, "notes": ["BoltzTraP2 interpolated the bands from 513 irreducible k-points. The sums over the Fermi surface are at 300 K, without spin–orbit coupling. The plasma frequency is Drude's, unscreened. All electrons are taken to have one mean free path λ, which isn't calculated. Correlations that make electrons heavier are left out."], "structure": {"origin_choice": 2, "cell": {"a": 4.423, "c": 27.747}, "sites": [["Sc", "8e", 0, 0.25, 0.2971], ["In", "8e", 0, 0.25, 0.1234], ["In", "8e", 0, 0.25, 0.7867]], "relaxed_in": "r²SCAN", "starting_structure": "a calculated one from the Alexandria database"}, "values": {"plasma_frequency_eV": 3.34, "rms_fermi_velocity_1e5_m_per_s": 4.12, "resistivity_times_mean_free_path_1e-16_ohm_m2": 19.7, "lowest_plasma_frequency_eV": 2.32, "highest_plasma_frequency_eV": 3.74, "resistivity_times_mean_free_path_along_best_axis_1e-16_ohm_m2": 15.7, "resistivity_times_mean_free_path_along_worst_axis_1e-16_ohm_m2": 39.8}, "ground_state": {"method": "r²SCAN", "program": "dft", "energy_above_hull_meV_per_atom": 7, "magnetic_order": "none"}, "notes_on_the_results": {"notes": ["The plasma frequency is 3.74 eV in the ab plane and 2.32 along c, with a root mean square of 3.34. On their own k-mesh, these sums have 0.57 states per eV and atom at the Fermi level.", "The resistivity times λ is 15.7 × 10⁻¹⁶ Ω m² in the ab plane and 39.8 along c, with a harmonic mean of 19.7.", "The remaining notes are on the crystal's structure and ground state.", "The crystal lies 7 meV per atom above another structure of this formula, one from the Materials Project in space group Cmmm."]}, "run_times": {"this_property": ["r²SCAN single point with band energies, 7 runs (12 atoms, 243 k-points): from 8 s (bands at 40 k-points) to 25 s (bands at 320 k-points) on 16 vCPUs (AMD EPYC), summing to 2.1 min.", "BoltzTraP2, band interpolation and Boltzmann transport, 4 runs (12 atoms, 9 bands): from 4 s (108 irreducible k-points) to 6 s (513 irreducible k-points) on 4 vCPUs (AMD EPYC), summing to 20 s.", "Together these used 35 vCPU-minutes."]}}